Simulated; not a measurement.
{"formula": "LiTbSe2", "space_group": "R-3m", "property": "point defect", "of": {"defect": "Mn on Li's site"}, "method": {"name": "r²SCAN supercell at one k-point, searched from several starting structures in PBEsol, corrected for its size, and set against HSE06's band edges", "program": "VASP 6.6.1, with our DFT code for the band edges and the permittivity, and pydefect 0.10.1 for the correction", "known_error": "Twenty-nine levels of Ti to Cu, nearly all in tetrahedral semiconductors, were 0.2 eV from measured ones on average, but both in gaps of over 3.5 eV were 0.8 too high; formation energies were 0.5 eV off for Schottky and Frenkel pairs, nearly all in halides, and a like calculation of neutral oxygen vacancies was 0.8 eV off."}, "notes": ["Charges from +4 to −2 were calculated, in a supercell of 48 atoms whose images lie 10.7 Å apart. There, at one mean-value k-point, away from Γ, VASP relaxed 45 defect structures with PBEsol, and then, with r²SCAN, the best at each charge that the defect held. A relaxation stops, often at its first step in the second functional, once it is predicted to gain under 4 meV more in the first or 8 meV in the second, and that gain is counted. One that runs out of steps may have up to 50 meV left. The size correction (after Kumagai and Oba) uses a static permittivity of 17 to 21 by axis.", "Aligned by the mean electrostatic potential, HSE06's valence-band top lies 0.28 eV below r²SCAN's, and its conduction-band bottom 0.09 eV above r²SCAN's, whose gap is 1.94 eV with the supercell's settings. The 4f electrons of Tb are held in the core, so any band edge, level or trapping that they would bring is left out. Unless it is said below, a deep level stays put while those edges move, so its depth changes by that edge's shift.", "Only the nearest neighbours are listed, so longer bonds may be left out.", "The remaining notes are on the crystal's structure and ground state.", "Tb is calculated as trivalent, with its 4f electrons held in the core, so their moment and levels are left out. Its PAW file is pslibrary's, regenerated with an added f projector that was set by agreement with VASP.", "The gap in r²SCAN is typically 20 to 30% too narrow, by our tests."], "caution": "Some of these results are doubtful; see the notes after them.", "values": {"host_band_gap_eV": 2.31, "stable_charges": [1, 0], "further_charges_may_be_stable": true, "transition_levels": [{"charges": "+1/0", "above_valence_band_eV": null, "below_conduction_band_eV": null}], "formation_energy_with_fermi_level_at_valence_band_top_eV": {"+1": -1.55, "0": null}, "formation_energy_with_fermi_level_in_mid_gap_eV": -0.4, "growth_for_these_energies": {"favours_the_defect": "most", "chemical_potentials_from_elements_at_0_K_eV": {"Mn": 0.0, "Li": -1.4}, "in_equilibrium_with": ["elemental Mn", "solid Tb₂Se₃ (structure by analogy)", "solid MnSe from the Materials Project"]}, "unpaired_electrons": {"+1": 5}}, "structure": {"cell": {"a": 4.074, "c": 19.484}, "sites": [["Li", "3a", 0, 0, 0], ["Tb", "3b", 0, 0, 0.5], ["Se", "6c", 0, 0, 0.2507]], "relaxed_in": "r²SCAN", "starting_structure": "a calculated one from the Materials Project"}, "ground_state": {"method": "r²SCAN", "program": "our DFT code", "energy_above_hull_meV_per_atom": 0, "magnetic_order_without_4f_moments": "none"}, "notes_on_the_results": {"notes": ["The level (+1/0) isn't given: a further electron may well be held like the one before it, but this method can't show how deeply. It isn't known whether the defect can turn negative.", "At a charge of +1, with five unpaired electrons and 96% of the atoms' spin on one Mn, it has 6 Se at 2.80 Å, where Li had 6 Se at 2.85 Å.", "Where Mn has a partly filled d or f shell, its levels are less sure, since r²SCAN misplaces such a shell. At a charge of +2 a state with four unpaired electrons lay lowest in PBEsol, but had some of its charge in a band. So the one that was kept, with two unpaired electrons, may be an excited state, and that charge more stable than it seems.", "These further numbers aren't settled. A state at a charge of 0 isn't counted, since some of the charge is in a band. If it is counted, then by r²SCAN's own states, at +4, +3, +2, +1, 0, −1 and −2, (+1/0) lies 0.13 eV inside the conduction band. A carrier in a wide orbital is counted from its band edge there, and moves with it from r²SCAN to HSE06. The energy of so spread an electron depends on the cell. At its one k-point, the perfect crystal's lowest empty level lies 0.35 eV above the conduction-band bottom.", "These numbers aren't settled, and are only for information. With the Fermi level at the valence-band top, the formation energy came out at 0.73 eV or less at a charge of 0. A bound isn't a run's energy, but that of the next charge with a weakly bound carrier added.", "With the Fermi level at the valence-band top, the formation energy is −0.06 eV at a charge of +2 and 6.40 eV at −2. By these runs those charges are never stable, and in a larger cell the defect may not keep them.", "Elemental Mn is taken as antiferromagnetic, body-centred cubic δ-Mn. That came out below α-Mn, the real form at room temperature, in the collinear magnetic orders that we calculated. With the Fermi level less than 1.55 eV above the valence-band top its energy is below zero, so it would form until it had pushed the Fermi level back.", "The remaining notes are on the crystal's structure and ground state.", "Learned potentials relaxed some other structures of this formula and put them higher, and DFT didn't calculate them, so one may still be lower."]}, "run_times": {"this_property": ["Our DFT code, r²SCAN single point (4 atoms, 108 k-points): 7 s on 4 vCPUs (AMD EPYC).", "Our DFT code, HSE06 single point with band energies (4 atoms, 108 k-points, bands at 1 k-point): 25 s on 16 vCPUs (AMD EPYC).", "Our DFT code, r²SCAN single point with band energies (4 atoms, 196 k-points, bands at 4 k-points): 8 s on 4 vCPUs (AMD EPYC).", "Our DFT code, r²SCAN DFPT Γ-point phonons, permittivity and Born charges with their ground state (4 atoms, 108 k-points, 864-point k-mesh for the field's response in a reduced basis, 1,176-point k-mesh for the sum of the electric susceptibility): 3.1 min on 4 vCPUs (Intel Xeon 6975P-C).", "Our DFT code, r²SCAN DFPT Γ-point phonons with their ground state (4 atoms, 392 k-points): 1.7 min on 4 vCPUs (Intel Xeon 6975P-C).", "pydefect, finite-size charge corrections, 44 runs: 1 to 4 s each on 4 vCPUs, summing to 91 s.", "Its runs, timed or not, include those on the perfect crystal, and any on an element, but not those behind its hull of competing phases."]}}